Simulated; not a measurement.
{"material": "amorphous Sn₈₀In₂₀ oxide", "nominal_atomic_percent": {"In": 6.9, "O": 65.52, "Sn": 27.59}, "how_its_cells_were_made": "The learned potential PET-MAD-S 1.6 cooled 6 melts of about 100 atoms (starting temperature 3300 to 3700 K) at 72 to 230 K/ps, with its pressure corrected to DFT's, to 45% of their starting temperature, and then to 300 K in a few ps. VASP, in r²SCAN+rVV10 without spin, then relaxed each glass's atoms and volume at 0 K. Springs kept the hot anions from pairing. So fast a quench leaves more disorder than a real glass has, and the composition may really crystallise or unmix.", "cell": "Number 2 of 6. One cell's values scatter about the glass's.", "atoms_in_the_cell": {"In": 8, "O": 66, "Sn": 27}, "structure": {"method": "A learned potential's quench, last relaxed in r²SCAN+rVV10 by our DFT code.", "cubic_cell_side_angstrom": 11.014, "positions_angstrom": {"In": [[8.13, 0.74, 1.01], [9.15, 7.36, 3.4], [1.75, 7.33, 6.38], [10.71, 1.28, 7.01], [5.29, 0.06, 9.92], [2.64, 7.8, 1.45], [5.89, 9.51, 7.22], [7.53, 2.69, 3.49]], "O": [[6.93, 10.37, 8.81], [1.27, 1.92, 10.77], [4.2, 3.1, 10.36], [1.75, 1.52, 7.44], [4.57, 1.75, 4.0], [2.77, 3.96, 4.58], [7.21, 0.47, 2.99], [9.15, 6.98, 1.26], [6.66, 10.92, 5.82], [2.42, 4.03, 8.5], [9.44, 1.83, 10.6], [8.86, 2.2, 7.76], [0.32, 2.93, 5.72], [2.48, 5.27, 0.43], [6.17, 2.6, 1.86], [10.44, 5.47, 3.17], [4.05, 4.15, 2.26], [4.22, 9.33, 8.54], [11.01, 4.23, 0.17], [2.09, 6.33, 2.97], [5.85, 7.5, 7.88], [9.11, 2.19, 2.22], [9.69, 4.63, 7.05], [2.22, 7.27, 8.61], [0.34, 0.52, 1.76], [1.78, 8.93, 4.67], [8.95, 10.01, 0.26], [5.53, 5.42, 4.48], [4.09, 3.0, 6.71], [8.29, 8.38, 7.5], [5.03, 10.14, 3.46], [0.78, 7.21, 0.79], [5.02, 5.48, 9.9], [6.27, 6.08, 1.26], [6.65, 2.57, 5.44], [3.92, 10.51, 5.99], [1.14, 3.32, 2.32], [1.51, 9.72, 7.52], [9.57, 6.62, 5.32], [4.18, 7.97, 0.02], [4.17, 5.63, 7.41], [10.02, 8.1, 9.8], [0.9, 9.66, 10.71], [5.64, 10.31, 0.88], [7.27, 5.56, 6.59], [8.79, 3.74, 4.73], [1.2, 5.37, 6.1], [6.77, 1.41, 10.54], [10.85, 7.79, 7.23], [10.52, 9.0, 2.77], [7.36, 4.14, 10.94], [3.41, 1.36, 1.58], [5.78, 8.4, 5.31], [10.65, 10.84, 5.36], [4.84, 0.88, 7.93], [1.92, 0.95, 4.14], [8.65, 5.76, 9.2], [9.88, 10.45, 8.1], [7.09, 8.03, 10.55], [7.27, 8.43, 2.68], [6.58, 3.4, 8.23], [2.33, 9.79, 2.09], [8.66, 9.03, 4.79], [3.57, 7.13, 5.37], [4.35, 7.68, 2.77], [3.18, 0.19, 9.97]], "Sn": [[3.0, 10.96, 7.87], [9.77, 9.36, 6.39], [4.25, 7.25, 9.1], [7.91, 3.62, 6.58], [5.13, 1.34, 5.92], [2.09, 3.68, 10.41], [10.73, 2.4, 1.08], [5.53, 6.47, 6.15], [0.81, 5.35, 1.7], [2.77, 2.49, 3.22], [2.02, 0.16, 0.58], [2.1, 3.49, 6.52], [5.21, 0.78, 2.3], [8.95, 6.46, 7.36], [7.96, 2.7, 9.58], [6.94, 9.77, 4.16], [10.37, 8.63, 0.8], [0.82, 10.43, 3.58], [3.77, 5.58, 3.68], [5.36, 4.24, 0.7], [3.8, 8.99, 4.49], [8.43, 9.32, 9.4], [10.52, 4.76, 5.1], [0.77, 8.64, 8.98], [7.86, 6.15, 10.93], [5.83, 8.17, 1.27], [4.61, 3.98, 8.49]]}}, "density": {"method": "The volume that VASP's r²SCAN+rVV10 gave after the learned potential's quench.", "known_error": "It was 4% from the measured density (root mean square) in 45 oxide glasses and dense films.", "g_per_cm3": 6.44}, "thermal_conductivity": {"method": "Calculated by the harmonic theory of Allen and Feldman, in r²SCAN+rVV10 without spin, by our plane-wave PAW DFT code. That relaxed the cell's atoms again at its volume, to 0.003 eV/Å, and found its force constants by perturbation theory, at 500 eV and Γ. They were interpolated to 4×4×4 wavevectors, with the long-ranged forces of the Born charges. A mode's diffusivity sums its couplings to the others by the heat flux, and we gave that sum's delta function a Gaussian's standard deviation of 1.1 meV, which is four spacings of the lower half of the modes. The modes have Bose–Einstein statistics, and the structure is frozen at every temperature. Anharmonicity, the long free paths of sound waves, any electrons' heat and a film's interfaces are left out.", "known_error": "It usually reads low, and it failed its check on films. For about 55 bulk oxide glasses at room temperature, it gave a median 0.8 of the measured value, and 0.65 to 1.1 for eight in ten. About a quarter of those were measured as diffusivities, which we multiplied by our own heat capacities. For 19 oxide and nitride films the median was 0.8 too, but that range was 0.5 to 1.6, and it predicted the changes between one laboratory's films no better than assuming none. In–Zn and In–Ga–Zn oxides read 0.45 to 0.75, and no oxide of Hf or Zr could be checked. Other temperatures are nearly unchecked, and the cold values can be much lower still, as Si₃N₄'s was at 100 K.", "at_300_k_w_per_m_k": 0.76, "along_x_y_and_z_at_300_k_w_per_m_k": [0.747, 0.719, 0.816], "by_temperature_w_per_m_k": {"100 K": 0.407, "150 K": 0.544, "200 K": 0.642, "250 K": 0.712, "300 K": 0.76, "400 K": 0.82, "500 K": 0.853, "600 K": 0.873}}, "dielectric_response": {"method": "Perturbation theory in r²SCAN+rVV10 by our DFT code, on a shifted 2×2×2 mesh, with the ions' part from the harmonic modes at Γ. One soft mode can dominate that part in a cell.", "known_error": "These weren't themselves checked against measurements. In 356 oxide cells both constants were a median 2% above those of a method in VASP, whose static constant erred by about 25% against measured oxides. That one was 1.6 to 1.8 times too high for five of nine films with much La or Zr, and only 0.4 to 0.6 of the four highest measured constants, those of Nb₂O₅, SrTa₂O₆, LaLuO₃ and a bismuth borate.", "electronic_dielectric_constant": 4.3, "static_dielectric_constant": 13.7, "mean_born_charges_e": {"In": 3.35, "O": -2.08, "Sn": 4.09}}, "notes_on_the_results": {"remarks": ["1 of the 6 melts showed Bragg peaks at first, and ended amorphous only when cooled again, faster."]}, "run_times": ["r²SCAN+rVV10 relaxation, perturbation theory with a field and Allen–Feldman sums in our DFT code (101 atoms): 805 s on 16 vCPUs (AMD EPYC)."]}